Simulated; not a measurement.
{"formula": "NbRhZn2", "space_group": "Pmmn", "property": "electric field gradients and quadrupole couplings", "method": {"name": "r²SCAN", "program": "dft", "known_error": "In our tests on 74 crystals, 83 quadrupole couplings of various elements lay typically 10% from the measured ones, and within 25% four times in five, though small ones can be far off."}, "notes": ["The gradients are for atoms at rest. Vzz is the tensor's principal value of largest size. A coupling is the size of eQVzz/h, for the isotope's tabulated quadrupole moment Q (Stone, IAEA, INDC(NDS)-0833, 2021)."], "caution": "Some of these results are doubtful; see the notes after them.", "values": {"sites": {"Nb": {"Vzz_1e21_V_per_m2": 6.93, "asymmetry": 0.64, "Vzz_axis": "along c", "isotope": "93Nb", "quadrupole_coupling_size_MHz": 53.7, "highest_NQR_line_MHz": 8.63}, "Rh": {"Vzz_1e21_V_per_m2": -7.84, "asymmetry": 0.29}, "Zn": {"Vzz_1e21_V_per_m2": 3.37, "asymmetry": 0.75, "isotope": "67Zn", "quadrupole_coupling_size_MHz": 9.93, "highest_NQR_line_MHz": 2.74}}}, "structure": {"origin_choice": 2, "cell": {"a": 4.329, "b": 5.563, "c": 4.94}, "sites": [["Nb", "2a", 0.25, 0.25, 0.0988], ["Rh", "2b", 0.25, 0.75, 0.1829], ["Zn", "4e", 0.25, 0.5076, 0.6369]], "relaxed_in": "r²SCAN", "starting_structure": "a calculated one from the Alexandria database"}, "ground_state": {"method": "r²SCAN", "program": "dft", "energy_above_hull_meV_per_atom": 102, "magnetic_order": "none"}, "notes_on_the_results": {"notes": ["By Löwdin's projections, Nb's d orbitals hold 4.66 electrons, and dxy + dx²−y² − (dxz + dyz)/2 − dz² is −0.05, with z along the axis of Vzz. These counts move charge from anions to cations, so they compare only between sites with like neighbours, and to about 0.03 electron. A positive imbalance makes Vzz more positive, but uneven p orbitals, which aren't counted, often outweigh it.", "At Rh and Zn, a coarser mesh of k-points may change the gradient by up to a quarter, or by 0.04 × 10²¹ V/m² where it is small."]}, "run_times": {"this_property": ["r²SCAN single point with electric field gradients, 2 runs (8 atoms): 8 s (1,440 k-points) and 32 s (3,388 k-points) on 16 vCPUs.", "r²SCAN single point (8 atoms, 672 k-points): 46 s on 4 vCPUs (Intel Xeon).", "Together these used 14 vCPU-minutes."]}}